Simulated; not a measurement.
{"material": "amorphous SiO₂/largely crystalline HfO₂ with an oxide layer of 50% Dy and 50% Mg", "family": "dipole layers between amorphous silica and largely crystalline hafnia", "design": {"dopant": "Mg", "codopant": "Dy", "share": 50}, "added_cations_1e14_per_cm2": {"Dy": 3.63, "Mg": 3.63}, "method": "Learned potentials made this structure. NEP89 quenched the two films, and PET-MAD relaxed them, and then, with every mass set to 25 u, melted the middle of the stack at 5000 K, held it at 3200 K for 4.5 ps, cooled it to 1400 K in 9 ps and then to 100 K, and relaxed it. r²SCAN in our DFT code at 500 eV (PAW, Γ point, dipole correction) then relaxed it for up to 12 steps, towards 0.12 eV/Å. Atoms tagged 0 stayed where the potentials put them, and those tagged 2 moved as one body. The undoped stacks' and crystalline oxides' values were calculated beforehand in our DFT code, with the same PAW files. A threshold shift is the vacuum step of a blank, which is the same stack with a layer of HfO₂, less this stack's. The learned potential is poor for open 4f shells, so it melted Y in place of Dy, and only the DFT relaxation tells the two apart. There Dy is trivalent, with its 4f electrons held in the core, so their levels are left out of the gap.", "check_against_measurements": "This method missed its check: for six elements, differences between mean shifts were 0.32 V off, where 0.25 was allowed and predicting no change gives 0.44. That supports a large change's direction, and not its size. The other quantities are unchecked. Measured with Dy alone, in other stacks: about −0.25 V from a 1 nm cap, of which an unknown share reached the interface (Van Elshocht et al., Journal of Vacuum Science and Technology B 27, 209, 2009).", "limits": "There is no silicon channel, gate metal or fixed charge, and the layer was put at the interface by hand. The potentials have no explicit long-range electrostatics. PET-MAD's energies favour large dipoles more than r²SCAN's do, so it probably exaggerates differences between layers. The slab's free faces can set its gap. The melt's height is fixed by an assumed volume for each oxide, which the added thickness mostly repeats.", "note": "This is one small glass. Its step scatters from glass to glass by 0.6 to 1.2 V, depending on the layer, so only the mean of many is a prediction. A state's shares are as our DFT code divides it among the atoms, and another division would give other shares.", "caution": "Some of these results are doubtful; see the notes after them.", "zero_of_the_shifts": "The blank only adds HfO₂ to HfO₂, which should shift nothing, yet its vacuum step lies 0.26 ± 0.05 V from that of the stack with no layer, for an unknown cause. So the zero of these shifts is unsure by about that much, and those from the blank were mostly more negative than the measured ones.", "threshold_shift_of_all_cells_V": {"mean": -0.388, "standard_error": 0.078, "cells": 128, "mean_from_the_stack_with_no_layer": -0.124}, "r2SCAN": {"vacuum_step_hafnia_less_silica_eV": 0.849, "slab_gap_eV": 3.292, "highest_filled_state_shares": {"O": 0.96, "Si": 0.0, "Hf": 0.04, "Dy": 0.0, "Mg": 0.0}, "lowest_empty_state_shares": {"O": 0.69, "Si": 0.26, "Hf": 0.01, "Dy": 0.03, "Mg": 0.02}, "threshold_shift_V": -1.645, "largest_force_left_eV_per_angstrom": 0.312, "dopants": {"Dy": {"effective_coordination_number": 4.85, "oxygen_bond_angstrom": 2.225, "share_of_its_oxygens_on_Si": 0.65, "share_of_its_oxygens_on_Hf": 0.5}, "Mg": {"effective_coordination_number": 4.32, "oxygen_bond_angstrom": 2.031, "share_of_its_oxygens_on_Si": 0.72, "share_of_its_oxygens_on_Hf": 0.61}}, "Si_O_Si_bridges": 38, "oxygens_on_one_Si": 21, "O_O_bonds": 0}, "structure_from_the_learned_potentials": {"cell_angstrom": [10.5, 10.5, 29.0], "elements": "O Si O O Si O O O Si O O O Si Si O O Si O O Si Si Si O O O O O O O Si Si O O Si O Si Si O Si O O O O O O O Si O O Si O Si O Si O Si O O O Si O O O Si O O Si Si O O O O O O Hf O O Hf O Hf O Hf O O Hf O O O O O O Hf O O Hf Hf O O Hf O Hf O O O O O O Hf Hf Hf O Hf O Hf Hf O Hf O O O O Hf O O O Hf Hf O O Hf O O O Hf O O Hf O O O Hf O O O Dy Mg Mg O Dy O Dy O Mg O O O Mg Dy O O O O", "tags": "111010011110011110000000011011011100110100001000111110100110100100001011222122221211212122112121111122112111112221121122112212211222121112221221111111111111111111", "positions_angstrom": [[3.133, 4.251, 13.183], [0.61, 8.732, 11.106], [5.93, 6.109, 9.36], [5.727, 4.44, 7.541], [6.226, 7.509, 11.477], [9.86, 3.636, 6.141], [4.069, 10.345, 7.88], [7.547, 7.892, 10.634], [7.574, 4.529, 16.694], [7.014, 3.989, 9.993], [4.864, 0.633, 12.216], [3.89, 1.062, 5.537], [5.192, 7.603, 6.325], [5.68, 1.672, 11.272], [0.801, 5.386, 10.553], [3.189, 5.887, 9.566], [1.52, 6.327, 9.551], [2.062, 2.992, 5.89], [9.553, 6.292, 6.299], [6.739, 4.906, 8.699], [4.602, 10.347, 6.335], [10.162, 10.208, 6.767], [0.714, 2.523, 8.078], [4.682, 3.587, 5.453], [3.867, 2.398, 7.796], [7.622, 10.256, 13.649], [5.95, 8.618, 12.639], [0.279, 1.008, 5.97], [8.97, 2.342, 9.515], [8.534, 8.675, 9.596], [3.622, 2.554, 6.176], [5.092, 9.698, 14.741], [2.124, 1.608, 12.608], [8.843, 0.472, 14.425], [6.201, 0.14, 6.502], [4.479, 6.776, 9.169], [6.487, 9.214, 14.101], [0.249, 7.867, 12.389], [4.22, 1.172, 8.822], [3.063, 1.112, 9.987], [7.399, 4.626, 5.565], [4.439, 8.884, 5.627], [8.222, 4.952, 8.012], [5.248, 6.187, 5.531], [5.582, 1.311, 9.653], [1.017, 6.368, 8.007], [5.783, 4.693, 5.949], [9.318, 7.638, 8.635], [0.86, 5.562, 13.68], [2.486, 5.608, 13.895], [6.216, 6.119, 12.294], [1.948, 0.961, 11.147], [8.855, 4.78, 17.696], [8.778, 4.847, 6.466], [4.899, 3.068, 11.618], [7.301, 9.563, 7.005], [8.658, 9.953, 6.226], [0.569, 1.413, 10.5], [1.767, 9.845, 11.525], [10.303, 7.266, 7.391], [7.276, 1.93, 11.524], [10.142, 0.188, 8.321], [4.367, 7.405, 7.696], [8.175, 3.077, 10.754], [7.586, 9.566, 8.608], [0.325, 8.695, 6.737], [10.347, 1.604, 9.089], [0.586, 2.57, 6.462], [9.058, 3.957, 11.788], [6.732, 8.081, 6.602], [9.704, 9.336, 10.519], [1.47, 7.898, 10.001], [8.736, 9.353, 21.532], [5.237, 6.63, 21.732], [1.738, 8.105, 23.117], [6.853, 5.977, 16.505], [3.479, 1.709, 23.541], [10.484, 0.268, 22.011], [5.23, 4.101, 21.535], [10.484, 5.517, 22.018], [9.022, 6.261, 13.595], [5.239, 8.104, 23.122], [3.499, 5.398, 19.956], [10.372, 5.255, 19.833], [6.985, 0.266, 22.018], [6.838, 5.515, 19.852], [6.983, 1.706, 23.546], [6.878, 10.449, 19.898], [10.487, 9.4, 23.484], [1.735, 6.63, 21.729], [5.328, 0.441, 17.509], [10.186, 6.367, 18.16], [1.734, 1.381, 21.725], [1.651, 7.578, 15.229], [8.731, 2.853, 23.122], [2.055, 9.233, 19.432], [1.919, 1.068, 16.298], [8.64, 1.422, 18.692], [2.667, 3.297, 16.064], [7.954, 9.809, 17.341], [1.731, 2.852, 23.119], [6.99, 9.4, 23.495], [2.892, 2.998, 17.911], [4.275, 6.274, 17.531], [3.486, 6.96, 23.541], [9.472, 7.168, 16.282], [3.8, 8.107, 19.727], [10.34, 7.586, 14.493], [8.782, 9.929, 19.282], [5.087, 6.442, 19.305], [10.483, 1.706, 23.542], [3.485, 5.517, 22.016], [8.736, 6.631, 21.73], [5.104, 9.702, 19.245], [2.573, 6.98, 16.93], [8.734, 1.383, 21.729], [1.126, 0.943, 14.473], [0.206, 10.224, 19.763], [3.489, 9.403, 23.493], [10.488, 6.958, 23.546], [1.216, 7.718, 18.381], [7.242, 1.33, 17.356], [5.242, 9.351, 21.536], [5.235, 1.379, 21.732], [10.07, 9.852, 14.707], [8.738, 8.104, 23.119], [6.984, 5.516, 22.02], [0.991, 2.972, 14.954], [8.873, 7.859, 18.752], [3.484, 0.267, 22.015], [6.974, 4.149, 23.496], [1.741, 9.352, 21.532], [7.133, 8.047, 14.988], [5.231, 2.854, 23.121], [1.342, 5.373, 17.45], [3.414, 0.194, 19.837], [7.604, 7.856, 17.093], [8.725, 4.103, 21.538], [6.988, 6.956, 23.547], [1.731, 4.101, 21.535], [3.726, 0.143, 16.128], [10.476, 4.148, 23.492], [3.48, 4.152, 23.493], [3.997, 2.112, 15.147], [1.918, 4.192, 19.315], [10.132, 5.856, 11.992], [3.874, 2.337, 13.19], [3.147, 9.179, 17.4], [4.323, 5.133, 11.691], [9.75, 1.533, 13.585], [3.704, 9.116, 12.873], [2.615, 10.087, 14.368], [8.404, 4.296, 19.583], [6.773, 3.299, 17.358], [8.214, 1.328, 15.625], [7.951, 4.233, 15.131], [7.286, 6.079, 14.406], [9.704, 3.809, 13.977], [2.971, 5.326, 15.433], [6.092, 8.094, 18.439], [4.759, 7.688, 10.585], [3.278, 6.785, 13.023]]}, "structure_after_r2SCAN": {"cell_angstrom": [10.5, 10.5, 29.0], "elements": "O Si O O Si O O O Si O O O Si Si O O Si O O Si Si Si O O O O O O O Si Si O O Si O Si Si O Si O O O O O O O Si O O Si O Si O Si O Si O O O Si O O O Si O O Si Si O O O O O O Hf O O Hf O Hf O Hf O O Hf O O O O O O Hf O O Hf Hf O O Hf O Hf O O O O O O Hf Hf Hf O Hf O Hf Hf O Hf O O O O Hf O O O Hf Hf O O Hf O O O Hf O O Hf O O O Hf O O O Dy Mg Mg O Dy O Dy O Mg O O O Mg Dy O O O O", "tags": "111010011110011110000000011011011100110100001000111110100110100100001011222122221211212122112121111122112111112221121122112212211222121112221221111111111111111111", "positions_angstrom": [[3.012, 4.25, 13.13], [0.624, 8.675, 11.086], [5.946, 6.129, 9.321], [5.727, 4.44, 7.541], [6.216, 7.413, 11.425], [9.86, 3.636, 6.141], [4.069, 10.345, 7.88], [7.536, 7.836, 10.599], [7.466, 4.194, 16.405], [6.993, 3.957, 9.967], [4.843, 0.527, 12.126], [3.89, 1.062, 5.537], [5.192, 7.603, 6.325], [5.651, 1.629, 11.274], [0.826, 5.311, 10.505], [3.197, 5.856, 9.516], [1.534, 6.292, 9.536], [2.062, 2.992, 5.89], [9.553, 6.292, 6.299], [6.739, 4.906, 8.699], [4.602, 10.347, 6.335], [10.162, 10.208, 6.767], [0.714, 2.523, 8.078], [4.682, 3.587, 5.453], [3.867, 2.398, 7.796], [7.642, 10.048, 13.547], [5.932, 8.493, 12.591], [0.279, 1.008, 5.97], [8.929, 2.297, 9.449], [8.524, 8.658, 9.605], [3.622, 2.554, 6.176], [5.106, 9.647, 14.646], [2.086, 1.532, 12.599], [8.863, 0.208, 14.37], [6.201, 0.14, 6.502], [4.479, 6.776, 9.169], [6.472, 9.058, 14.054], [0.333, 7.763, 12.341], [4.22, 1.172, 8.822], [3.038, 1.121, 9.958], [7.399, 4.626, 5.565], [4.439, 8.884, 5.627], [8.222, 4.952, 8.012], [5.248, 6.187, 5.531], [5.582, 1.328, 9.631], [1.017, 6.368, 8.007], [5.783, 4.693, 5.949], [9.318, 7.638, 8.635], [0.733, 5.311, 13.582], [2.344, 5.696, 13.856], [6.152, 5.998, 12.189], [1.928, 0.939, 11.132], [8.673, 4.461, 17.499], [8.778, 4.847, 6.466], [4.872, 3.011, 11.656], [7.301, 9.563, 7.005], [8.658, 9.953, 6.226], [0.55, 1.433, 10.501], [1.766, 9.816, 11.428], [10.303, 7.266, 7.391], [7.255, 1.879, 11.498], [10.142, 0.188, 8.321], [4.367, 7.405, 7.696], [8.141, 3.01, 10.706], [7.586, 9.566, 8.608], [0.325, 8.695, 6.737], [10.347, 1.604, 9.089], [0.586, 2.57, 6.462], [9.077, 3.848, 11.714], [6.732, 8.081, 6.602], [9.706, 9.293, 10.528], [1.484, 7.86, 9.965], [8.492, 8.827, 21.4], [4.992, 6.104, 21.599], [1.493, 7.578, 22.985], [6.698, 5.622, 16.199], [3.234, 1.182, 23.409], [10.239, -0.258, 21.879], [4.985, 3.575, 21.402], [10.239, 4.991, 21.886], [8.9, 6.343, 13.35], [4.994, 7.578, 22.989], [3.238, 4.895, 19.836], [10.185, 4.826, 19.634], [6.74, -0.26, 21.886], [6.632, 5.008, 19.72], [6.738, 1.18, 23.414], [6.638, 9.918, 19.78], [10.242, 8.873, 23.352], [1.49, 6.104, 21.597], [5.168, 0.139, 17.471], [10.112, 5.961, 17.932], [1.489, 0.854, 21.593], [1.631, 7.12, 14.996], [8.486, 2.327, 22.99], [1.785, 8.776, 19.385], [1.689, 0.318, 16.416], [8.392, 1.032, 18.636], [2.613, 3.384, 16.047], [7.703, 9.402, 17.242], [1.486, 2.326, 22.986], [6.745, 8.874, 23.362], [2.805, 2.628, 17.748], [4.123, 5.608, 17.476], [3.242, 6.434, 23.409], [9.366, 6.803, 16.127], [3.53, 7.602, 19.515], [10.232, 7.414, 14.397], [8.534, 9.484, 19.174], [4.877, 5.918, 19.239], [10.239, 1.179, 23.41], [3.24, 4.991, 21.884], [8.491, 6.104, 21.598], [4.883, 9.198, 19.039], [2.628, 6.693, 16.826], [8.489, 0.857, 21.597], [1.155, 0.707, 14.594], [-0.039, 9.778, 19.667], [3.244, 8.876, 23.36], [10.243, 6.432, 23.413], [1.087, 7.388, 18.089], [7.092, 0.969, 17.234], [4.997, 8.825, 21.404], [4.99, 0.853, 21.6], [10.034, 9.553, 14.652], [8.493, 7.578, 22.987], [6.739, 4.989, 21.887], [0.952, 2.717, 15.126], [8.757, 7.432, 18.59], [3.239, -0.26, 21.883], [6.73, 3.622, 23.363], [1.496, 8.825, 21.399], [7.035, 7.836, 14.92], [4.986, 2.328, 22.988], [1.299, 4.939, 17.254], [3.168, -0.319, 19.665], [7.445, 7.428, 16.992], [8.481, 3.577, 21.405], [6.744, 6.43, 23.414], [1.487, 3.575, 21.403], [3.625, -0.139, 16.083], [10.232, 3.622, 23.36], [3.235, 3.625, 23.36], [3.593, 1.869, 15.08], [1.682, 3.661, 19.198], [10.093, 5.718, 11.912], [3.75, 2.329, 13.181], [3.381, 8.62, 17.114], [4.188, 5.073, 11.649], [9.805, 1.272, 13.572], [3.725, 9.075, 12.706], [2.598, 9.853, 14.251], [8.271, 3.931, 19.431], [6.647, 2.927, 16.964], [8.246, 0.99, 15.611], [7.996, 4.005, 14.862], [7.236, 5.879, 14.171], [9.796, 3.499, 13.858], [3.074, 5.268, 15.286], [5.914, 7.56, 18.34], [4.75, 7.69, 10.545], [3.188, 6.751, 12.859]]}, "notes_on_the_results": {"known_limit": "Where our DFT code holds a lanthanide's 4f shell in the core, it uses pslibrary's PAW files with an added f projector. That projector was set by agreement with VASP, so a repeat in VASP isn't wholly independent. "}, "run_times": ["melt and quench of 2 cells with the learned potential PET-MAD, 64 runs (162 atoms): 2,444 to 7,464 s each on 4 vCPUs (AMD EPYC, Intel Xeon).", "r²SCAN relaxation in our DFT code, 128 runs (162 atoms): 111 to 1,557 s each on 16 vCPUs (AMD EPYC, Intel Xeon).", "HSE06 single point in our DFT code, 4 runs (162 atoms): 434 to 1,188 s each on 16 vCPUs (AMD EPYC, Intel Xeon)."]}